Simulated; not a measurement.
{"formula": "Ba2Au7Ga2", "space_group": "C2/m", "property": "relaxed structure and formation energy", "method": {"name": "r²SCAN", "program": "dft", "known_error": "On alloys and other crystals with few anions or none in our tests, it missed measured formation enthalpies by 0.05 eV per atom and volumes by 1.5% on average. Its competing phases and elements may have used any of our builds. Put on one zero, their energies agreed within 0.13 meV per atom in nine of ten, but about one magnetic run in fifty ended in another state."}, "notes": ["A learned potential took the relaxation's first steps, and DFT finished it. No distortion of lower symmetry was looked for, except any that an order of spins or orbitals brings, so the crystal may be unstable against one.", "The values with spin–orbit coupling rest on a further run, with no atom moved. All the others leave it out.", "The hull is built from a list of measured and predicted phases of these elements, in the same method. Most of those were relaxed by a learned potential and then loosely by DFT, which in a few left the potential's cell as it was.", "In our tests the cohesive energies of 22 transition metals missed by 0.4 eV per atom on average, and a compound carries its elements' errors in proportion.", "The states at the Fermi level are averaged over about 0.1 eV.", "A label such as Au1 counts that element's sites, in the structure's order.", "The formation energy is relative to bcc Ba, fcc Au and α-Ga.", "Our list of phases has no other structure of this formula, so none was compared."], "structure": {"cell": {"a": 7.439, "b": 14.312, "c": 5.137, "beta": 97.97}, "sites": [["Ba", "4g", 0, 0.1698, 0], ["Au", "2c", 0, 0, 0.5], ["Au", "4i", 0.3144, 0, 0.2601], ["Au", "8j", 0.184, 0.3348, 0.428], ["Ga", "4i", 0.339, 0, 0.7856]], "relaxed_in": "r²SCAN", "before_relaxation": {"source": "a calculated one from the Alexandria database", "space_group": "C2/m", "cell": {"a": 7.444, "b": 14.44, "c": 5.271, "beta": 98.65}, "sites": [["Ba", "4g", 0, 0.1694, 0], ["Au", "2c", 0, 0, 0.5], ["Au", "4i", 0.3206, 0, 0.2639], ["Au", "8j", 0.184, 0.3351, 0.4251], ["Ga", "4i", 0.3335, 0, 0.7906]]}}, "values": {"formation_energy_eV_per_atom": -0.509, "energy_above_hull_meV_per_atom": 85, "cohesive_energy_eV_per_atom": 3.57, "band_gap_eV": 0.0, "states_at_fermi_level_per_eV_per_atom": 0.31, "unenhanced_sommerfeld_coefficient_mJ_per_K2_per_mol_of_atoms": 0.72, "density_g_per_cm3": 10.99, "volume_Å3_per_atom": 24.62, "magnetic_order": "none", "formation_energy_with_spin_orbit_eV_per_atom": -0.501, "band_gap_with_spin_orbit_eV": 0.0, "states_at_fermi_level_with_spin_orbit_per_eV_per_atom": 0.32, "dimensions_of_bonding": 3, "is_polar": false, "nearest_neighbours_Å": {"Au–Ga": 2.47, "Ba–Au": 3.38}, "neighbours": {"Ba": "10 Au at 3.38 to 3.54 Å", "Au1": "2 Ga at 2.74 Å, 6 Au (2 at 2.79 and 4 at 3.32 Å) and 4 Ba at 3.54 Å", "Au2": "3 Ga (1 at 2.47, 1 at 2.62 and 1 at 2.68 Å), 3 Au (1 at 2.79 and 2 at 2.85 Å) and 2 Ba at 3.51 Å [1 more Au at 3.44 Å]", "Au3": "1 Ga at 2.60 Å, 4 Au (3 at 2.68 to 2.93 and 1 at 3.32 Å) and 3 Ba (1 at 3.38, 1 at 3.43 and 1 at 3.50 Å)", "Ga": "6 Au at 2.47 to 2.74 Å and 1 Ga at 3.02 Å"}, "shortest_distances_of_other_pairs_Å": {"Ba–Ga": 3.77}, "lowest_mixture_of_other_formulas": [{"formula": "BaAu5Ga2", "space_group": "Pnma", "share_of_atoms": 0.727, "formation_energy_eV_per_atom": -0.511, "structure_is_by_analogy": true}, {"formula": "BaAu2", "space_group": "P6/mmm", "share_of_atoms": 0.273, "formation_energy_eV_per_atom": -0.816, "structure_is_from": "the Materials Project"}], "energy_above_that_mixture_meV_per_atom": 85}, "notes_on_the_results": {"notes": ["No lower state came from starting with parallel spins."]}, "run_times": {"relaxation_and_ground_state": ["The learned potential PET-MAD, first guess at the structure, which DFT may not use (11 atoms): 14 s on 4 vCPUs (Intel Xeon).", "r²SCAN single point, 2 runs (11 atoms): 16 s (36 k-points, spin-polarised) and 20 s (135 k-points, light settings) on 4 vCPUs (Intel Xeon).", "r²SCAN single point, 3 runs (11 atoms): from 10 s (360 k-points) to 19 s (135 k-points, spin-polarised, light settings) on 16 vCPUs, summing to 43 s.", "r²SCAN relaxation, 2 runs (11 atoms): 23 s (175 k-points, 6 steps) and 27 s (360 k-points, 4 steps) on 16 vCPUs (Intel Xeon).", "r²SCAN single point with band energies (11 atoms, 160 k-points, bands at 283 k-points): 32 s on 16 vCPUs (Intel Xeon).", "r²SCAN single point with density of states (11 atoms, 90 k-points, 720-point k-mesh for the density of states): 13 s on 16 vCPUs (AMD EPYC).", "r²SCAN+SOC single point with density of states (11 atoms, 90 k-points, 720-point k-mesh for the density of states): 2.0 min on 16 vCPUs (Intel Xeon).", "Together these used 72 vCPU-minutes."]}}